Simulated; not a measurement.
{"formula": "Rb2NaNiCl6", "space_group": "P-3m1", "property": "relaxed structure and formation energy", "method": {"name": "r²SCAN+U+rVV10 (U = 2.4 eV on Ni)", "program": "dft", "known_error": "On oxides and halides with a U in our tests, it missed measured formation enthalpies by 0.03 eV per atom and volumes by 2% on average. Its competing phases and elements may have used any of our builds. Put on one zero, their energies agreed within 0.13 meV per atom in nine of ten, but about one magnetic run in fifty ended in another state."}, "notes": ["A learned potential took the relaxation's first steps, and DFT finished it. No distortion of lower symmetry was looked for, except any that an order of spins or orbitals brings, so the crystal may be unstable against one.", "The hull is built from a list of measured and predicted phases of these elements, in the same method. Most of those were relaxed by a learned potential and then loosely by DFT, which in a few left the potential's cell as it was.", "The energies of the metals with a U, and of O₂, F₂ and Cl₂, each have a shift that is fitted to measured formation enthalpies.", "The states at the Fermi level are averaged over about 0.1 eV.", "The formation energy is relative to bcc Rb, bcc Na, Ni's fitted energy and Cl₂'s fitted energy.", "Our list of phases has no other structure of this formula, so none was compared.", "r²SCAN+U+rVV10 can choose the wrong magnetic order, or give one to a crystal that really has none."], "caution": "Some of these results are doubtful; see the notes after them.", "values": {"formation_energy_eV_per_atom": -1.596, "energy_above_hull_meV_per_atom": 72, "band_gap_eV": 0.0, "states_at_fermi_level_per_eV_per_atom": 0.22, "unenhanced_sommerfeld_coefficient_mJ_per_K2_per_mol_of_atoms": 0.53, "density_g_per_cm3": 2.98, "volume_Å3_per_atom": 25.94, "magnetic_order": "ferromagnetic", "kind_of_order_is_decided_in_this_method": false, "net_moment_μB_per_formula_unit": 1.0, "dimensions_of_bonding": 3, "is_polar": false, "nearest_neighbours_Å": {"Ni–Cl": 2.36, "Na–Cl": 2.67, "Rb–Cl": 3.4}, "neighbours": {"Rb": "9 Cl (3 at 3.40 and 6 at 3.42 Å)", "Na": "6 Cl at 2.67 Å [NaCl₆ octahedron, angles 77 to 103°]", "Ni": "6 Cl at 2.36 Å [NiCl₆ octahedron]", "Cl": "1 Ni at 2.36 Å, 1 Na at 2.67 Å and 3 Rb (1 at 3.40 and 2 at 3.42 Å)"}, "shortest_distances_of_other_pairs_Å": {"Na–Ni": 3.2}, "lowest_mixture_of_other_formulas": [{"formula": "RbNiCl3", "space_group": "P6_3/mmc", "share_of_atoms": 0.5, "formation_energy_eV_per_atom": -1.567, "structure_is_from": "the Materials Project"}, {"formula": "NaCl", "space_group": "Fm-3m", "share_of_atoms": 0.2, "formation_energy_eV_per_atom": -2.091, "structure_is_from": "the Materials Project"}, {"formula": "RbCl3", "space_group": "Pnma", "share_of_atoms": 0.2, "formation_energy_eV_per_atom": -1.216, "structure_is_by_analogy": true}, {"formula": "RbCl", "space_group": "Pm-3m", "share_of_atoms": 0.1, "formation_energy_eV_per_atom": -2.226, "structure_is_from": "the Materials Project"}], "energy_above_that_mixture_meV_per_atom": 72}, "structure": {"cell": {"a": 6.836, "c": 6.409}, "sites": [["Rb", "2d", "1/3", "2/3", 0.285], ["Na", "1a", 0, 0, 0], ["Ni", "1b", 0, 0, 0.5], ["Cl", "6i", 0.163, 0.837, 0.7112]], "relaxed_in": "r²SCAN+U+rVV10 (U = 2.4 eV on Ni)", "before_relaxation": {"source": "a calculated one, made by putting other elements into a structure from the Materials Project or the Crystallography Open Database and relaxing it with the learned potential PET-OMat", "space_group": "P-3m1", "cell": {"a": 7.112, "c": 6.663}, "sites": [["Rb", "2d", "1/3", "2/3", 0.3132], ["Na", "1a", 0, 0, 0], ["Ni", "1b", 0, 0, 0.5], ["Cl", "6i", 0.1548, 0.8452, 0.7032]]}}, "notes_on_the_results": {"notes": ["Through its 6 Cl, Na shares faces with 2 Ni. Through its 6 Cl, Ni shares faces with 2 Na. That count leaves out Rb.", "The RbCl in the mixture lies 5 meV per atom below its usual form, which is in space group Fm-3m (COD 9009736).", "The magnetic order is undecided, since the lowest states are too close to rank with confidence.", "Occupations of the d shells' natural orbitals, out of 1 for each spin, with U = 2.4 eV on Ni: Ni, majority 1.00 × 3, 0.92 × 2 and minority 1.00 × 3, 0.25 × 2.", "The electrons with a U may settle in several states, and this is the lowest that a search found in this cell.", "It has no gap, as the valence and conduction bands overlap, by at least 0.39 eV.", "The crystal comes out as a metal with its U, which suits insulators: a U favours moments, and an order of charges or orbitals that would open a gap can be missed."]}, "run_times": {"relaxation_and_ground_state": ["r²SCAN+U+rVV10 single point, 8 runs (10 atoms): from 8 s (3×3×3 k-mesh, spin-polarised, light settings) to 28 s (48 k-points, spin-polarised) on 4 vCPUs (Intel Xeon), summing to 2.3 min.", "r²SCAN+U+rVV10 single point, 9 runs (spin-polarised): from 4 s (20 atoms, 75 k-points, light settings) to 63 s (40 atoms, 60 k-points, light settings) on 16 vCPUs, summing to 2.3 min.", "r²SCAN+U+rVV10 search for the lowest filling of the orbitals, 2 runs (10 atoms, spin-polarised, light settings): 21 s (18 k-points) and 29 s (12 k-points) on 4 vCPUs (Intel Xeon).", "r²SCAN+U+rVV10 relaxation (10 atoms, 162 k-points, spin-polarised, 7 steps): 9 s on 16 vCPUs (AMD EPYC).", "r²SCAN+U+rVV10 single point with band energies, 3 runs (10 atoms, 486 k-points, spin-polarised): from 7 s (bands at 24 k-points) to 12 s (bands at 114 k-points) on 16 vCPUs (AMD EPYC), summing to 28 s.", "Together these used 59 vCPU-minutes."]}}